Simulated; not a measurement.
{"formula": "Fe4Ni15Ge", "space_group": "P4/mmm", "property": "magnetocrystalline anisotropy and orbital moments", "method": {"name": "r²SCAN with spin–orbit coupling, in the projected form, by second variation, summed by tetrahedra", "program": "dft", "known_error": "On 20 ferromagnetic metals in our tests, given their measured structures and orders, it had the measured easy direction for 16 and the anisotropy constant within a factor of two for 10, but another order can reverse its sign. r²SCAN has no unique form for spins that can tilt. On 60 random magnets with small cells, in the DFT code but with smearing, older PAW data and coarser k-meshes, the spin–orbit part in its multicollinear form, which we trust less, differed from the projected form's by a median of 21%, and had the other sign for 6. In the projected form, second variation came within 10% of self-consistent runs for 56 of the 58 of those that had both."}, "notes": ["These values belong to the calculated collinear order, which may well not be the real one, and another order would have others.", "The anisotropy is for 0 K, and includes the dipolar energy. We haven't tested the orbital moments against measurements.", "An element's sites are numbered as they come in the structure.", "The remaining notes are on the crystal's structure and ground state.", "r²SCAN puts the magnetic metals Cr, Fe and Co too low in energy beside many of their compounds, so one that has been made can seem unstable, most of all where that element is among its competing phases.", "r²SCAN can give a metal moments that are too large, or that the real one lacks, and can choose the wrong order."], "caution": "Some of these results are doubtful; see the notes after them.", "values": {"anisotropy_constant_MJ_per_m3": -0.052, "anisotropy_energy_meV_per_magnetic_atom": -0.0039, "easy_plane_at_right_angles_to": "c", "direction_is_clear_of_the_k_point_error": true, "field_that_turns_it_out_of_the_plane_T": 0.11, "spin_magnetisation_T": 1.2, "orbital_moments_μB": {"spins along c": {"Fe1": 0.052, "Fe2": 0.052, "Ni1": 0.012, "Ni2": 0.045, "Ni3": 0.044, "Ni4": 0.045, "Ni5": 0.034, "Ni6": 0.045}, "spins along a": {"Fe1": 0.051, "Fe2": 0.052, "Ni1": 0.022, "Ni2": 0.045, "Ni3": 0.043, "Ni4": 0.044, "Ni5": 0.032, "Ni6": 0.045}}}, "structure": {"cell": {"a": 3.521, "c": 17.589}, "sites": [["Fe", "2g", 0, 0, 0.2012], ["Fe", "2g", 0, 0, 0.4002], ["Ni", "1c", 0.5, 0.5, 0], ["Ni", "2e", 0, 0.5, 0.5], ["Ni", "2h", 0.5, 0.5, 0.2007], ["Ni", "2h", 0.5, 0.5, 0.4003], ["Ni", "4i", 0, 0.5, 0.1019], ["Ni", "4i", 0, 0.5, 0.3007], ["Ge", "1a", 0, 0, 0]], "relaxed_in": "r²SCAN", "starting_structure": "a calculated one from the Alexandria database"}, "ground_state": {"method": "r²SCAN", "program": "dft", "energy_above_hull_meV_per_atom": 7, "magnetic_order": "ferromagnetic", "kind_of_order_is_decided_in_this_method": false}, "notes_on_the_results": {"notes": ["Spin–orbit coupling is added to the collinear state by second variation. In r²SCAN the spin moments within atomic spheres are Fe1 3.22, Fe2 3.21, Ni1 0.38, Ni2 0.82, Ni3 0.81, Ni4 0.81, Ni5 0.60, Ni6 0.83 μB. The magnetic atoms are taken to be those of Fe1, Fe2, Ni2, Ni3, Ni4, Ni5 and Ni6.", "The spins lie in the plane at right angles to c. Along c they cost 0.0039 meV per magnetic atom more, so K = −0.052 MJ/m³, to within about 0.014 from the k-points and how they are summed.", "In meV per magnetic atom, the energy along a less that along c is made of +0.0010 from spin–orbit coupling in second variation with smearing, +0.0009 from removing the smearing and −0.0059 from the dipolar fields between the atoms (without a sample's shape). Half the change in each element's spin–orbit energy is Fe +0.0031, Ni −0.0019, Ge −0.0003. That splits what two elements cause together equally between them, and would add up to the first part if second order were exact. The shares leave out what removing the smearing adds, so they are at best a rough guide to which element causes the anisotropy.", "Orbital moments are means over a site's atoms, projected on orthogonalised (Löwdin) atomic orbitals, in second variation, and positive where parallel to the atom's spin.", "As a magnet it has no easy axis, and so no magnetic hardness.", "The elements' parts nearly cancel, so second variation may be far off a self-consistent result.", "The dipolar part is summed over the spin density of the run without spin–orbit coupling. It leaves out each atom's field on itself, taking an atom to be all the points that lie nearest to it. With touching spheres as the atoms, it would be −0.0058 meV per magnetic atom, in place of −0.0059.", "In its projected form, r²SCAN sees the spin density only along the direction that is being tested, so a tilt of the spins away from that direction has no exchange field.", "The finest k-mesh has 2,904 points. The directions' energies are summed on it by tetrahedra, which have no smearing but converge more slowly with the k-mesh. The density, the spin and orbital moments and the elements' shares have a Gaussian smearing of 0.1 eV. The PAW data and the cutoff, of 561 eV, are the defaults of the DFT code.", "The remaining notes are on the crystal's structure and ground state.", "The magnetic order is undecided, since the lowest states are too close to rank with confidence."]}, "run_times": {"this_property": ["r²SCAN single point (20 atoms, 363 k-points, spin-polarised): 48 s on 8 vCPUs (Intel Xeon).", "NumPy and SciPy, dipolar sum over the spin density: 10 s on 8 vCPUs (Intel Xeon).", "r²SCAN single point with force-theorem magnetic anisotropy, continued from the converged state (20 atoms, 363 k-points, 2,904-point k-mesh for the non-self-consistent bands, spin-polarised): 9.7 min on 8 vCPUs (Intel Xeon).", "Together these used 86 vCPU-minutes."]}}